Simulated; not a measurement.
{"material": "amorphous Nb₂O₅", "defect": "electrons trapped by the film itself, singly and as a closed-shell pair", "method": "These results are calculated by density functional theory, in the hybrid HSE06 unless a key names another functional. The film is modelled by 6 periodic cells, with no surface, which were chosen from 8 for a low energy and a wide gap. First the learned potential PET-MAD-S 1.6 quenched them from the melt at about 60 K/ps, with springs to keep hot anions from pairing. r²SCAN then aged each by keeping whichever of over 100 local disturbances lowered it, and r²SCAN+rVV10 relaxed it to zero stress. Plain r²SCAN then relaxed its atoms once more. Each site is one cell, with the deepest trap that was found in it at each charge. A pair can lie elsewhere than a single carrier, or switch several bonds, so U needn't be one trap's. Our plane-wave PAW DFT code relaxed each charge at fixed volume and spin, first in r²SCAN (500 eV) from distorted starts and from the neighbouring charges' structures, and then in HSE06 (450 eV) from the best of those, at Γ. Spin–orbit coupling and zero-point motion are left out. Charged cells have Kumagai and Oba's correction, and vertical levels that of Gake et al., both in our own code, with the film's dielectric constants from perturbation theory in r²SCAN, at Γ in one to three of its cells.", "known_error": "In our tests, mostly on vacancies, H and main-group guests in oxides and nitrides, a site's thermodynamic level in HSE06 moved by 0.05 eV in VASP at the same structures (root mean square), by 0.2 in a cell four times as large, and by 0.2 with 60% more starts, which moved a mean of six sites by 0.1. Most hardly moved, and a few by 1 eV or more. Those starts moved HSE06's vertical levels by 0.4 eV, and formation energies in both HSE06 and r²SCAN by 0.2, apart from two sites in Si₃N₄. Where we compared them, HSE06's gaps of such cells lay from about 1.5 eV under measured ones (SiO₂ and AlN) to about 1 over (Nb₂O₅), so whether a level near an edge is in a real film's gap isn't settled.", "check_against_measurements": "In HSE06, eleven vertical levels in amorphous oxides were 0.9 eV from measured absorption, photoemission and detrapping energies (root mean square), which misses our bar of 0.6, though an absorption also has the attraction that these leave out. The error in a change was 1.2 eV, against 2.1 for predicting none. HSE06's thermodynamic levels in two silicate glasses failed against redox potentials in melts: under 80% of pairs were in order, and changes were worse than predicting none. A melt compensates each charge and these cells don't, and the errors follow the defect's charge, by about 1 eV for each unit.", "warnings": ["Some of these results are doubtful; see the notes after them."], "definitions": "A level is the Fermi level at which two relaxed charges are equal in energy, whatever barrier lies between them. A vertical level keeps the atoms of its first charge, and has no attraction between electron and hole. Each method's edges are its own highest filled and lowest empty levels of the same cell with nothing added. They can be tail states, and they and the film's own traps can lie on the miscoordinated atoms that a fast quench leaves. U is the level at which a charge gains an electron less that at which it loses one. A carrier counts as spread if under about half of it lies in a sphere of 15 atoms' volume. So small a cell can't hold a shallow, hydrogen-like state. A state with no unpaired electron is spin-restricted. Each method has its own state of each charge, which is the lowest that it found, except that one with a spread carrier has to be 0.7 eV lower to count. Charges that weren't tried can be lower, as the film itself can trap further carriers. A bond is any contact within 0.45 Å of the covalent radii's sum that no third atom bridges at over 80°. An atom's spin or share is that in its Voronoi cell.", "charges_tried": ["0", "−1", "−2"], "site": "1 of 6", "the_host_cells_atoms_by_number_of_bonds_in_r2scan": {"Nb": {"5": 5, "6": 20, "7": 5}, "O": {"2": 46, "3": 28, "4": 1}}, "structure_before_relaxing_made_from_the_r2scan_host": {"lattice_angstrom": [[11.512, -0.015, 0.574], [-0.01, 10.748, 0.64], [0.573, 0.649, 11.351]], "positions_angstrom": {"Nb1": [6.66, 9.51, 2.52], "Nb2": [5.42, 9.87, 7.7], "Nb3": [1.35, 2.4, 8.86], "Nb4": [9.35, 10.82, 0.12], "Nb5": [4.85, 7.41, 5.69], "Nb6": [8.28, 1.23, 5.79], "Nb7": [1.37, 9.52, 9.82], "Nb8": [2.93, 7.28, 12.13], "Nb9": [1.31, 6.14, 6.34], "Nb10": [6.07, 6.37, 10.17], "Nb11": [9.18, 4.32, 4.48], "Nb12": [0.21, 3.39, 5.44], "Nb13": [8.45, 7.42, 4.72], "Nb14": [11.64, 7.8, 3.93], "Nb15": [4.45, 2.54, 7.27], "Nb16": [4.84, 9.69, 11.32], "Nb17": [7.38, 2.85, 9.11], "Nb18": [4.88, 6.33, 2.7], "Nb19": [8.22, 8.67, 9.58], "Nb20": [0.41, 5.66, 10.1], "Nb21": [8.89, 1.68, 2.22], "Nb22": [4.58, 11.41, 5.07], "Nb23": [0.83, 11.32, 3.8], "Nb24": [3.16, 1.67, 0.41], "Nb25": [9.33, 5.88, 8.01], "Nb26": [3.36, 6.82, 8.75], "Nb27": [10.09, 7.29, 0.98], "Nb28": [10.92, 9.35, 7.28], "Nb29": [5.66, 3.29, 1.01], "Nb30": [5.6, 3.68, 4.57], "O31": [0.55, 2.57, 7.08], "O32": [9.12, 7.92, 11.44], "O33": [4.17, 7.73, 4.01], "O34": [11.04, 6.0, 12.29], "O35": [8.21, 5.82, 3.73], "O36": [5.47, 10.42, 3.51], "O37": [7.19, 9.56, 8.24], "O38": [9.99, 12.15, 1.37], "O39": [10.49, 0.82, -1.7], "O40": [3.96, 7.71, 1.37], "O41": [9.75, 2.8, 5.75], "O42": [4.13, 2.53, 5.24], "O43": [11.93, 7.79, 10.79], "O44": [4.77, 5.55, 8.98], "O45": [2.79, 2.76, 10.28], "O46": [1.93, 0.61, 9.08], "O47": [2.37, 6.08, 10.71], "O48": [7.7, 6.59, 9.14], "O49": [9.35, 10.58, 6.9], "O50": [2.84, 3.19, 7.82], "O51": [5.41, 2.15, 3.33], "O52": [1.75, 4.51, 5.46], "O53": [2.94, 11.13, 4.53], "O54": [3.98, 11.17, 11.95], "O55": [4.82, 10.13, 9.47], "O56": [0.87, 9.41, 3.04], "O57": [3.27, 6.6, 6.67], "O58": [9.48, 3.37, 2.92], "O59": [10.19, 8.12, 5.31], "O60": [9.85, 7.58, 2.89], "O61": [4.17, 11.39, 7.31], "O62": [8.54, 4.27, 8.42], "O63": [0.89, 2.18, 4.26], "O64": [4.3, 7.54, 10.4], "O65": [8.35, 1.92, 10.3], "O66": [7.4, 3.32, 4.95], "O67": [10.93, 4.8, 4.67], "O68": [11.14, 9.9, 11.85], "O69": [8.16, 10.55, 1.92], "O70": [0.44, 10.28, 5.51], "O71": [10.45, 5.92, 9.6], "O72": [6.74, 7.34, 5.71], "O73": [7.89, 1.93, 7.56], "O74": [4.99, 5.6, 4.65], "O75": [9.43, 8.01, 8.16], "O76": [6.58, 8.27, 10.51], "O77": [-0.81, 0.88, 2.57], "O78": [0.7, 6.99, 1.65], "O79": [1.66, 5.92, 8.36], "O80": [6.46, 0.56, 5.78], "O81": [6.72, 4.38, 10.44], "O82": [8.93, 10.21, 10.26], "O83": [5.55, 2.26, 8.82], "O84": [5.95, 6.1, 12.02], "O85": [4.77, 9.42, 5.85], "O86": [6.32, 7.53, 2.49], "O87": [0.52, 3.81, 9.87], "O88": [3.72, 3.36, 1.14], "O89": [3.06, 5.69, 2.24], "O90": [11.55, 9.89, 8.91], "O91": [4.96, 7.95, 7.81], "O92": [5.75, 4.5, 2.75], "O93": [1.84, 1.26, 1.68], "O94": [11.93, 7.75, 7.34], "O95": [2.58, 9.11, 11.28], "O96": [8.25, 1.01, 3.88], "O97": [8.87, 5.9, 6.17], "O98": [5.19, 1.59, 0.39], "O99": [5.5, 3.93, 6.63], "O100": [2.48, 8.59, 8.67], "O101": [11.13, 5.18, 7.26], "O102": [6.44, 10.24, 12.13], "O103": [7.82, 9.0, 4.05], "O104": [1.27, 6.96, 4.52], "O105": [7.43, 2.61, 1.48]}}, "gap_in_hse06_ev": 4.23, "gap_in_r2scan_ev": 3.12, "levels": [{"charges": "0/−1", "above_valence_edge_in_hse06_ev": 3.74, "below_conduction_edge_in_hse06_ev": 0.49, "above_valence_edge_in_r2scan_ev": 3.05}, {"charges": "−1/−2", "above_valence_edge_in_hse06_ev": 4.33, "below_conduction_edge_in_hse06_ev": -0.1, "above_valence_edge_in_r2scan_ev": 3.44, "notes_on_hse06": ["Here it lies above the conduction edge, so charge −2 is at best metastable."]}, {"charges": "0/−2", "above_valence_edge_in_hse06_ev": 4.04, "below_conduction_edge_in_hse06_ev": 0.19, "above_valence_edge_in_r2scan_ev": 3.25}], "vertical_levels": [{"from_charge": "−1", "to_charge": "0", "above_valence_edge_in_hse06_ev": 2.79, "below_conduction_edge_in_hse06_ev": 1.44}, {"from_charge": "−2", "to_charge": "−1", "above_valence_edge_in_hse06_ev": 3.08, "below_conduction_edge_in_hse06_ev": 1.15}], "u_by_charge_in_hse06_ev": {"−1": 0.59}, "states_in_hse06": [{"charge": "0", "unpaired_electrons": 0, "lowest_of_the_charges_tried_at_fermi_levels": "below 3.74 eV", "unpaired_electrons_tried_in_either_method": [0], "starts": {"HSE06": 1, "r²SCAN": 1}, "largest_force_ev_per_angstrom": 0.027}, {"charge": "−1", "unpaired_electrons": 1, "carriers": "bound", "lowest_of_the_charges_tried_at_fermi_levels": "above 3.74 eV", "correction_included_in_hse06_ev": 0.04, "atoms_with_most_spin": [{"atom": "Nb26", "spin": 0.74, "bonds": "O at 1.96, O at 1.99, O at 2.03, O at 2.10, O at 2.15, O at 2.17, O at 2.45 Å"}], "other_minima": [{"uncorrected_energy_over_this_in_hse06_ev": 0.2, "unpaired_electrons": 1}, {"uncorrected_energy_over_this_in_hse06_ev": 0.32, "unpaired_electrons": 1}], "unpaired_electrons_tried_in_either_method": [1], "starts": {"HSE06": 7, "r²SCAN": 8}, "largest_force_ev_per_angstrom": 0.019, "relaxed_positions_of_atoms_that_moved_over_0.15_angstrom": {"Nb7": [1.5, 9.48, 9.65], "O68": [10.97, 9.92, 12.0], "O100": [2.58, 8.74, 8.45]}}, {"charge": "−2", "unpaired_electrons": 0, "carriers": "bound", "correction_included_in_hse06_ev": 0.19, "trapped_pairs": [{"what": "a pair of electrons", "mainly_on": [{"atom": "Nb26", "share": 0.36, "bonds": "O at 1.96, O at 2.02, O at 2.02, O at 2.07, O at 2.16, O at 2.22, O at 2.52 Å"}, {"atom": "Nb7", "share": 0.22, "bonds": "O at 1.83, O at 1.98, O at 2.00, O at 2.01, O at 2.04 Å"}]}], "other_minima": [{"uncorrected_energy_over_this_in_hse06_ev": 0.27, "unpaired_electrons": 0, "carriers": "some spread over the cell"}], "unpaired_electrons_tried_in_either_method": [0], "starts": {"HSE06": 6, "r²SCAN": 18}, "largest_force_ev_per_angstrom": 0.024, "relaxed_positions_of_atoms_that_moved_over_0.15_angstrom": {"Nb3": [1.38, 2.24, 8.87], "Nb7": [1.64, 9.31, 9.52], "Nb26": [3.32, 7.08, 8.72], "O39": [10.58, 0.69, -1.54], "O45": [2.72, 2.64, 10.35], "O46": [2.05, 0.53, 8.92], "O57": [3.23, 6.7, 6.54], "O60": [9.86, 7.39, 2.9], "O68": [10.83, 9.88, 12.15], "O69": [8.04, 10.67, 1.95], "O79": [1.68, 6.08, 8.33], "O100": [2.69, 8.89, 8.08], "O103": [7.88, 8.94, 3.92]}}], "notes_on_the_results": {"warnings": ["A later check found that this learned potential's quench tends to leave Nb₂O₅ too open. We haven't tested how that affects the defects."]}}